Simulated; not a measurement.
{"title": "Selective deposition: a molecule's loss from a full layer of CF₃COOH [trifluoroacetic acid] on amorphous HfO₂ with 6.7 OH per nm², by heat", "notation": "A star marks what is bound to the surface. Where an atom or a bond is called the face's, it may be the layer's.", "scope": "Only a few sorts of loss were searched, and “the by-product” is whatever leaves the layer. The molecule's going back as it came isn't among them. A step that takes a proton of the face's was tried only for a molecule with one nearby. No other isomer of what leaves was searched.", "series": [{"series": "Selective deposition: a molecule's loss from a layer of CF₃COOH [trifluoroacetic acid] on each surface, by heat", "what_changes": "the surface"}, {"series": "Selective deposition: a molecule's loss from a layer of each inhibitor on amorphous HfO₂ with 6.7 OH per nm², by heat", "what_changes": "the inhibitor"}], "method": {"slab": "The slab was cut from a glass that the learned potential PET-MAD-S 1.6 quenched from the melt, and that r²SCAN+rVV10 relaxed to zero stress. Its lower part is held, and carries three split water molecules. That potential placed the water, and annealed the slab, and r²SCAN+rVV10 then chose among several forms. It carries a layer of C₂O₂F₃ from CF₃COOH, held by O–Hf bonds, in place of some of the face's OH (CF₃COOH + OH* → C₂O₂F₃* + H₂O), with 5 in the cell, or 4.2 per nm². Learned potentials proposed that packing, and it's full by our own criterion. For each sort of loss up to three molecules were tried, from the half that the potential finds better held (or the nearest pairs, for a disulfide), and the easiest is given. A weaker one may go sooner, and the last ones later. For this record DFT relaxed all but the 49 held atoms of the slab's 130 (Hf₂₈C₁₀H₉O₆₈F₁₅), in a periodic cell of 11.05 by 10.82 Å at 92° (1.19 nm²) that is 30 Å high.", "dft": "Plane-wave PAW DFT, with a cutoff of 570 eV (around which the plane waves fade out), the Γ point alone, Gaussian smearing of 0.01 eV and a dipole correction. Each gas is one molecule in a box, at the same cutoff. Structures were converged on r²SCAN+rVV10's own forces, to 0.03 eV/Å unless a doubt says otherwise, by our optimiser, in which a learned potential only chooses the next point. Each energy is then a single point with a search for lower electronic states, magnetic ones included. The values in HSE06-D3(BJ), optB88-vdW, rev-vdW-DF2 and ωB97M-V are such single points on r²SCAN+rVV10's structures, and not those methods' own minima or saddles.", "search_for_reactions": "The sorts of reaction were chosen by rule, from the molecule's groups and the face's sites. Each was searched with the potential PET-MAD (PET-MAD-S 1.6, learned from r²SCAN without spin), with D3(BJ) added, from many conformers at a few sites of each kind, by climbing from half-made bonds and by driving them. DFT followed the likeliest paths of the likeliest sorts, going by their tops and by how firmly their products are held. A product is its own path's, where one was joined, and a lower one may lie at another site. A saddle has a negative curvature in DFT, and was followed down on both sides. No barrier was searched for between the layer and a path's own start. A lower path, or another reaction altogether, may exist.", "warnings": "The optimiser's points go through the program's interface for dynamics, which can warn of a trajectory's energy whenever the search jumps to an unrelated structure. A real change of electronic state at a given structure shows against its single point, and is then listed as a doubt.", "states": "All of these are r²SCAN+rVV10's, unless a key names another method. An atom's number is its place in the cell, and a bonded neighbour is any atom within about 1.3 times the sum of the covalent radii, which at a saddle can be a mere contact. An imaginary wavenumber is from DFT's curvature along a direction that the optimiser's model gave, so its size is a lower limit. A slab's gap and edges are those of the whole thin slab at its k-points, surface states and underside included, so they aren't the material's own. The dipole is the whole cell's, and is positive where its positive end is on top. Lists of vibrations hold the other atoms still, and so can give a smaller imaginary one. Positions are those of the molecule and the atoms that hold it, with the vacuum along +z."}, "known_errors": ["This method's transition states missed our check against measurements: r²SCAN+rVV10 put 18 of 19, mostly of small molecules on silicon and metals, lower against the gas than experiments do, and was off by 0.38 eV on average (76% of their mean size, or 3.7 decades in a rate at 250 °C), and rev-vdW-DF2 by 0.30 eV (59%). A second check judged r²SCAN+rVV10's mean errors by pass marks that we fixed beforehand. Its measurements are mostly of small molecules, and its desorptions mostly of weakly bound ones, near 200 K. The 55 free-energy barriers to desorption from metals were 22% off, mostly too high, which passes, but is no better than guessing one value for all (rev-vdW-DF2 was 30% off, mostly too low, and misses). Without Au and Ag r²SCAN+rVV10's error is 32%, which would miss. The 31 on bare oxides and graphite were 18% off, which passes (rev-vdW-DF2 was 29% off, and misses). The 20 prefactors of desorption were 1.5 decades off, mostly too high, which only just passes, but is no better than guessing one value for all. The 16 free-energy barriers to a first reaction on metals were 26% off, mostly too low, which misses (rev-vdW-DF2 was 26% off, mostly too low, and misses). The 14 free-energy barriers to a layer's decomposition on metals were 51% off, mostly too high, which misses, and is no better than guessing one value for all (rev-vdW-DF2 was 50% off, and misses). The worst was four times too high, in a perfect layer that left its fragments no free site, and 3 more layers gave no value. The 10 chances that a precursor reacts at a collision were 4.2 decades off, too high in 8, which misses, and is no better than guessing one value for all (rev-vdW-DF2 was 4.0 decades off, too high in 8, and misses). About half of those references are our estimates from the dose that saturates a face, whereas the calculation is for its best site. The 12 chances that H₂ or CH₄ reacts at a collision with a metal were 1.6 decades off, too high in 12, which passes (rev-vdW-DF2 was 1.0 decades off, too high in 10, and passes). The 43 full layers' densities were 27% off, which misses. On metals the outcome was right for 42 of 43 molecules that react on heating, and 18 of 27 that leave whole, which misses. Another 5 of its slowest cases hadn't ended. No rate was checked for a precursor of Mo, Ru or Hf, on a native oxide, or for any precursor on a layer.", "Outside the rates, energies are electronic ones, extrapolated to no smearing, with no zero-point, thermal or entropy terms and no spin–orbit coupling. They hold for this slab and coverage, and the slab's size wasn't varied for this case.", "The layer is one small, perfect patch, and its neighbours' rearranging adds noise to every energy. A molecule beside a gap, a step or an earlier loss may go much sooner. One that has made further bonds to the face or to its neighbours, which this layer leaves out, may go much later.", "These are calculated steps on ideal slabs, and no forecast of whether or where a film grows, even where the methods agree. A rule that we built on such steps called 22 of 50 published cases of selective deposition rightly (44%), where always saying “no selectivity” gets 25."], "doubts": ["This is one patch of 1.2 nm² of one glass, whose sites differ from each other and from other patches'.", "Some of these results are doubtful; see the notes after them."], "reactions": [{"sort": "leaving with a proton of the face's", "equation": "C₂F₃O₂* + H* → CF₃COOH", "outcome": "DFT joined no sound path from the reactants to the product. A further search near the proposed top found a saddle.", "values": [{"quantity": "energy of the highest saddle, from the surface before it", "eV": {"r²SCAN+rVV10": 1.66, "HSE06-D3(BJ)": 1.59, "optB88-vdW": 1.49, "rev-vdW-DF2": 1.47, "ωB97M-V": 1.66}, "agreement": "The slab's 5 methods with dispersion agree on the sign, and span 0.19 eV, or 11% of r²SCAN+rVV10's value."}, {"quantity": "reaction energy with the by-product in the gas, from the surface before it", "eV": {"r²SCAN+rVV10": 1.73, "HSE06-D3(BJ)": 1.5, "optB88-vdW": 1.63, "rev-vdW-DF2": 1.4, "ωB97M-V": 1.59}, "agreement": "The slab's 5 methods with dispersion agree on the sign, and span 0.33 eV, or 19% of r²SCAN+rVV10's value."}], "states": [{"state": "the saddle", "lengths_Å": {"H92–O110": 0.97, "O91–H92": 2.38, "O110–Hf73": 2.81, "O112–Hf64": 2.38}, "imaginary_wavenumber_per_cm": 103, "bonded_neighbours_Å": {"Hf64": "O57 2.04, O58 2.08, O68 2.12, O46 2.15, O74 2.18, O80 2.21, O112 2.38", "Hf73": "O66 1.97, O51 1.99, O58 2.03, O71 2.14, O91 2.24, O126 2.32", "O91": "Hf55 2.08, Hf77 2.13, Hf73 2.24", "H92": "O110 0.97", "O110": "H92 0.97, C111 1.31", "O112": "C111 1.21, Hf64 2.38"}, "bader_charges_e": {"Hf64": 2.72, "Hf73": 2.69, "O91": -1.34, "H92": 0.66, "O110": -1.18, "O112": -1.25}, "gap_eV": {"r²SCAN+rVV10": 2.49, "HSE06-D3(BJ)": 3.65}, "dipole_e_Å": -0.02}, {"state": "the surface after the step", "is": "a minimum", "bonded_neighbours_Å": {"Hf55": "O79 1.94, O94 1.95, O71 2.11, O117 2.18, O44 2.30, O51 2.36, O91 2.60", "Hf70": "O94 1.92, O56 1.97, O78 2.06, O67 2.10, O61 2.10", "O94": "Hf70 1.92, Hf55 1.95"}, "bader_charges_e": {"Hf55": 2.69, "Hf70": 2.65, "O94": -1.27}, "gap_eV": {"r²SCAN+rVV10": 3.59, "HSE06-D3(BJ)": 4.76}, "band_edges_from_the_vacuum_eV": {"r²SCAN+rVV10": {"highest_filled": -6.85, "lowest_empty": -3.25}, "HSE06-D3(BJ)": {"highest_filled": -7.55, "lowest_empty": -2.79}}, "dipole_e_Å": -0.33, "other_bonds_since_the_reactants": "O44–Hf55, O51–Hf55, Hf73–O112 and Hf77–O79 formed"}], "vibrations_at_its_top": {"method": "r²SCAN+rVV10, harmonic, with imaginary wavenumbers written as negative", "note": "The whole molecule that moves in these is another of the layer's. Of the one that reacts, only the atoms at or beside its changing bonds move.", "moving_atoms": "C3H2F3O6", "zero_point_energy_less_the_reactants_eV": -0.01}, "positions_Å": {"the saddle": "O46 2.80 10.17 12.59; O51 3.58 13.78 14.56; Hf55 4.04 15.57 17.06; O57 0.41 9.91 13.69; O58 4.04 11.01 14.68; Hf64 2.20 10.03 14.65; O66 6.11 12.81 14.97; O68 2.95 8.09 14.27; Hf70 7.23 17.41 15.33; O71 5.31 13.88 17.36; Hf73 4.39 12.58 15.92; O74 1.36 12.00 15.08; Hf77 1.60 14.08 15.15; O80 0.87 8.67 15.78; O91 2.84 13.88 16.87; H92 2.79 12.52 18.82; O94 5.60 16.22 15.83; H95 5.41 15.83 14.90; O96 6.93 17.86 17.44; C97 6.35 17.34 18.42; O98 5.28 16.70 18.44; C99 7.03 17.48 19.81; F100 8.12 18.24 19.76; F101 6.17 18.01 20.68; F102 7.38 16.27 20.25; O110 3.23 11.79 18.36; C111 2.40 10.90 17.88; O112 2.75 10.20 16.96; O126 5.79 10.97 16.84", "the surface after the step": "O46 2.80 10.16 12.57; Hf55 4.55 15.49 16.00; O57 0.42 9.88 13.69; O58 4.08 10.96 14.59; Hf64 2.21 10.04 14.68; O68 3.01 8.10 14.25; Hf73 4.39 12.31 16.06; O74 1.36 12.01 14.96; Hf77 1.59 14.05 15.10; O80 0.95 8.64 15.80; O91 2.79 13.79 16.86; H92 2.57 13.82 17.80; O110 3.82 11.81 18.30; C111 2.96 10.99 17.97; O112 2.85 10.62 16.76"}}], "other_sorts_that_were_searched": [{"sort": "loss of its tail with a proton of the face's", "equation": "C₂F₃O₂* + H* → CHF₃ + CO₂*", "outcome": "The potential ranked it behind those above, so DFT didn't follow it."}], "rates": {"about": "Rates are by transition-state theory, from each named method's energies on r²SCAN+rVV10's structures, with a value for each temperature. The spread is the range of the methods' logarithms. rev-vdW-DF2 and optB88-vdW are close kin, so their agreement shows little. Gases are ideal, with their translation, rigid rotation, symmetry number and spin. Calculated vibrations are r²SCAN+rVV10's harmonic ones, of the whole molecule and of the surface's light atoms that it engages. A small imaginary one counts as real, and any under 50 cm⁻¹ is raised to that. Every site is taken to cover 0.2 nm², to match the calculated one, to ignore its neighbours and to trap each molecule that strikes it while it's empty. Desorption follows from that by detailed balance. “At once” marks a constant over kT/h, about 10¹³ s⁻¹, where this theory fails and no spread is given. A reaction's rate is how fast an unreacted site is converted for good, if that were its only reaction. A layer's group that leaves as a molecule counts as lost only once it's in the gas. Tunnelling, other conformers and a weakly bound molecule's free gliding are left out, so the spread isn't the whole error. These are single steps on an ideal face, and not rates of growth.", "celsius": [150, 250, 350, 450], "reactions": [{"equation": "C₂F₃O₂* + H* → CF₃COOH", "vibrations": "calculated", "over_its_transition_state": {"log10_prefactor_per_second_at_250_C": 12.7, "arrhenius_activation_energy_eV_at_250_C": {"r²SCAN+rVV10": 1.66, "rev-vdW-DF2": 1.48, "optB88-vdW": 1.49, "HSE06-D3(BJ)": 1.6, "ωB97M-V": 1.66}, "log10_rate_constant_per_second": {"r²SCAN+rVV10": [-7.1, -3.3, -0.7, 1.1], "rev-vdW-DF2": [-4.8, -1.5, 0.8, 2.4], "optB88-vdW": [-5.0, -1.6, 0.7, 2.3], "HSE06-D3(BJ)": [-6.3, -2.6, -0.2, 1.6], "ωB97M-V": [-7.0, -3.2, -0.7, 1.2], "spread": [2.3, 1.8, 1.5, 1.3]}}, "log10_rate_per_site_per_second": {"r²SCAN+rVV10": [-7.1, -3.3, -0.7, 1.1], "rev-vdW-DF2": [-4.8, -1.5, 0.8, 2.4], "optB88-vdW": [-5.0, -1.6, 0.7, 2.3], "HSE06-D3(BJ)": [-6.3, -2.6, -0.2, 1.6], "ωB97M-V": [-7.0, -3.2, -0.7, 1.2], "spread": [2.3, 1.8, 1.5, 1.3]}}]}, "notes_on_the_results": {"doubts": ["The layer is crowded, in that its weakest molecule gains 0.7 eV less than a lone one in r²SCAN+rVV10. Any one molecule's loss can relieve that, so a fast loss may only thin the layer."]}, "run_times": ["r²SCAN+rVV10 relaxation, with the learned potential PET-MAD choosing the steps, 2 runs (122 to 130 atoms): 220 to 529 s each on 16 vCPUs (Intel Xeon).", "r²SCAN+rVV10 single point, with a search for lower electronic states, 4 runs (122 to 130 atoms): 143 to 449 s each on 16 vCPUs (AMD EPYC, Intel Xeon).", "search for the step's paths with the learned potential PET-MAD and D3(BJ), 2 runs (130 atoms): 3,978 to 4,124 s each on 32 vCPUs (AMD EPYC, Intel Xeon).", "r²SCAN+rVV10 search for saddles and their ends in the DFT code, with the learned potential PET-MAD choosing the steps (130 atoms): 6,726 s on 16 vCPUs (Intel Xeon).", "search for the lowest product with the learned potential PET-MAD and D3(BJ) (130 atoms): 532 s on 32 vCPUs (AMD EPYC).", "r²SCAN+rVV10 relaxation of a molecule in the DFT code, with the learned potential PET-MAD choosing the steps (8 atoms): 66 s on 8 vCPUs (Intel Xeon).", "r²SCAN+rVV10 single point of a molecule in the DFT code, with a search for lower electronic states (8 atoms): 73 s on 8 vCPUs (Intel Xeon).", "r²SCAN+rVV10 search near a path's top in the DFT code, with the learned potential PET-MAD choosing the steps (130 atoms): 955 s on 16 vCPUs (AMD EPYC).", "rev-vdW-DF2 single point, with a search for lower electronic states, 3 runs (122 to 130 atoms): 82 to 206 s each on 16 vCPUs (AMD EPYC, Intel Xeon).", "optB88-vdW single point, with a search for lower electronic states, 3 runs (122 to 130 atoms): 149 to 304 s each on 16 vCPUs (Intel Xeon).", "HSE06-D3(BJ) single point, with a search for lower electronic states, 3 runs (122 to 130 atoms): 462 to 647 s each on 16 vCPUs (AMD EPYC, Intel Xeon).", "ωB97M-V single point, with a search for lower electronic states, 3 runs (122 to 130 atoms): 1,862 to 5,463 s each on 16 vCPUs (AMD EPYC, Intel Xeon).", "rev-vdW-DF2 single point of a molecule in the DFT code, with a search for lower electronic states (8 atoms): 47 s on 8 vCPUs (Intel Xeon).", "optB88-vdW single point of a molecule in the DFT code, with a search for lower electronic states (8 atoms): 52 s on 8 vCPUs (Intel Xeon).", "HSE06-D3(BJ) single point of a molecule in the DFT code, with a search for lower electronic states (8 atoms): 57 s on 8 vCPUs (Intel Xeon).", "ωB97M-V single point of a molecule in the DFT code, with a search for lower electronic states (8 atoms): 147 s on 8 vCPUs (Intel Xeon).", "r²SCAN+rVV10 force constants by finite differences in the DFT code, 4 runs (122 to 130 atoms): 158 to 4,867 s each on 16 vCPUs (AMD EPYC, Intel Xeon).", "r²SCAN+rVV10 force constants by finite differences in the DFT code (8 atoms): 226 s on 8 vCPUs (AMD EPYC)."]}